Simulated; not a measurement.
{"formula": "CuFeO2", "space_group": "R-3m", "property": "the electronic and static permittivities, Born charges and optical vibrations at Γ", "method": {"name": "the dielectric response, starting from the crystal as relaxed in r²SCANh", "program": "our DFT code", "run_in": "r²SCAN, with HSE06's ε∞", "as_run": ["A magnet's response isn't set up here in r²SCANh, so the crystal was relaxed again in r²SCAN. Its cell is then 0.2% larger, and its gap on the k-mesh is 0.66 eV."], "in_general": "Perturbation theory gives the electronic permittivity and, except in most magnets, the Born charges. Where it can't take the ground state's functional, another stands in. Harmonic vibrations give the ions' part. Against measurements, r²SCAN's electronic permittivity was typically 5% off (HSE06's 2%), at worst 31% high or 66% low, and the top frequency 3%. Across 120 crystals, r²SCAN's static permittivity was typically 4% off below 20, and 21% above. Our DFT code gives the electrons' response and force constants. A repeat uses VASP. Our own scripts take slopes where runs give only forces or Berry phases, impose symmetry and sum rules, find the modes, and apply Gonze and Lee's formulas.", "caveats": ["Our DFT code calculated the vibrations at Γ and the Born charges in r²SCAN, from the forces and the Berry phases with atoms moved, for the relaxed crystal, in its magnetic order and averaged over that order's domains. Perturbation theory here doesn't take that functional with spin, so the electronic permittivity is HSE06's, on the same structure. In our tests HSE06's electronic permittivity was 5% below the measured one in MnO, and 7 to 25% below PBEsol+U's in four oxides."]}, "notes": ["A magnet's response isn't set up here in r²SCANh, so the crystal was relaxed again in r²SCAN. Its cell is then 0.2% larger, and its gap on the k-mesh is 0.66 eV.", "Our DFT code calculated the vibrations at Γ and the Born charges in r²SCAN, from the forces and the Berry phases with atoms moved, for the relaxed crystal, in its magnetic order and averaged over that order's domains. Perturbation theory here doesn't take that functional with spin, so the electronic permittivity is HSE06's, on the same structure. In our tests HSE06's electronic permittivity was 5% below the measured one in MnO, and 7 to 25% below PBEsol+U's in four oxides."], "structure": {"cell": {"a": 3.028, "c": 17.067}, "sites": [["Cu", "3a", 0, 0, 0], ["Fe", "3b", 0, 0, 0.5], ["O", "6c", 0, 0, 0.1071]], "relaxed_in": "r²SCANh", "starting_structure": "a measured one from the Crystallography Open Database"}, "values": {"electronic_permittivity": "6.21 (in HSE06, on the structure from r²SCAN)", "static_permittivity": 19.4, "refractive_index": "2.492 (in HSE06, on the structure from r²SCAN)", "birefringence": "0.219 (in HSE06, on the structure from r²SCAN)", "lowest_optical_vibration_at_Γ_in_cm⁻¹": "123 (in r²SCAN)", "highest_vibration_at_Γ_without_the_longitudinal_shift_in_cm⁻¹": "675 (in r²SCAN)", "highest_vibration_at_Γ_with_the_longitudinal_shift_in_cm⁻¹": 706}, "notes_on_the_results": {"notes": ["Electronic permittivity ε∞, with the ions held: 6.57 in the plane of a and b and 5.49 along c, with a mean of 6.21. Well below the gap and above the vibrations, the mean gives a refractive index of 2.492, and the birefringence is 0.219, with the lower index for a field along c.", "Born charges in e, as means over directions: Cu +0.66 (principal values +0.54, +0.54 and +0.91), Fe +4.35 (principal values +3.17, +4.95 and +4.95), O −2.51 (principal values −2.74, −2.74 and −2.04).", "Static permittivity, with the ions free and the cell held: 24.7 in the plane of a and b and 8.70 along c, with a mean of 19.4. Of the 13.2 that the ions add to the mean, 10.4 comes from the vibration at 306 cm⁻¹ (kinetic energy 75% O and 22% Fe) and 1.68 from that at 123 cm⁻¹ (55% Cu and 41% Fe). The polar vibrations' mean frequency, weighted by what each adds and taken over inverse squares, is 240 cm⁻¹.", "Optical vibrations at Γ, without the longitudinal shift, in cm⁻¹: 123* (×2), 306* (×2), 321*, 333 (×2), 615*, 675. Those marked * are infrared-active. The lowest one's kinetic energy is 55% Cu and 41% Fe, and the highest one's 100% O. With the field that a long polar wave brings, the highest frequency in any direction is 706 cm⁻¹, and that vibration's kinetic energy is 79% O and 13% Cu.", "For comparison, the crystal was relaxed again and calculated wholly in PBEsol, with a U of 3.5 eV on Fe. Its volume there is 0.3% larger. That gives a mean electronic permittivity of 10.26 and a static one of 19.8, with the lowest vibration at 126 cm⁻¹."]}, "run_times": {"this_calculation": ["Our DFT code, r²SCAN single point (16 atoms, 60 k-points, spin-polarised): 19 s on 4 vCPUs (Intel Xeon).", "Our DFT code, r²SCAN single point, 2 runs (16 atoms, spin-polarised): 30 s (216 k-points) and 48 s (256 k-points) on 16 vCPUs (Intel Xeon).", "Our DFT code, r²SCAN relaxation (16 atoms, 120 k-points, spin-polarised, 5 steps): 8 s on 16 vCPUs (AMD EPYC).", "Our DFT code, r²SCAN single point with band energies, 2 runs (16 atoms, 216 k-points, spin-polarised): 17 s (bands at 47 k-points) and 51 s (bands at 191 k-points) on 16 vCPUs.", "Our DFT code, r²SCAN finite-difference Γ-point phonons with their ground state (16 atoms, 216 k-points, spin-polarised): 16 min on 16 vCPUs (AMD EPYC).", "Our DFT code, r²SCAN single point with Berry-phase polarisation, 13 runs (16 atoms, 252 k-points, spin-polarised): 76 s to 8.3 min each on 16 vCPUs, summing to 65 min.", "Our DFT code, HSE06 single point (16 atoms, 48 k-points, spin-polarised): 35 s on 16 vCPUs (AMD EPYC).", "Our DFT code, HSE06 DFPT permittivity and Born charges with their ground state (16 atoms, 48 k-points, spin-polarised): 21 min on 32 vCPUs (AMD EPYC).", "Our DFT code, PBEsol+U single point (16 atoms, 60 k-points, spin-polarised): 26 s on 4 vCPUs (Intel Xeon).", "Our DFT code, PBEsol+U single point, 2 runs (16 atoms, spin-polarised): 11 s (216 k-points) and 64 s (240 k-points) on 16 vCPUs.", "Our DFT code, PBEsol+U relaxation (16 atoms, 120 k-points, spin-polarised, 5 steps): 24 s on 16 vCPUs (Intel Xeon).", "Our DFT code, PBEsol+U single point with band energies, 3 runs (16 atoms, 216 k-points, spin-polarised): from 16 s (bands at 15 k-points) to 30 s (bands at 191 k-points) on 16 vCPUs, summing to 69 s.", "Our DFT code, PBEsol+U DFPT Γ-point phonons, permittivity and Born charges with their ground state (16 atoms, 135 k-points, 800-point k-mesh for the field's response in a reduced basis, spin-polarised): 8.9 min on 32 vCPUs (AMD EPYC).", "Together these used 39 vCPU-hours."]}}